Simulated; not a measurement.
{"formula": "NaLiTa2S4", "space_group": "P-3m1", "property": "relaxed structure and formation energy", "method": {"name": "r²SCAN", "program": "dft", "known_error": "On compounds other than oxides and halides in our tests, it missed measured formation enthalpies by 0.06 eV per atom and volumes by 1.6% on average. Its competing phases and elements may have used any of our builds. Put on one zero, their energies agreed within 0.13 meV per atom in nine of ten, but about one magnetic run in fifty ended in another state."}, "notes": ["A learned potential took the relaxation's first steps, and DFT finished it. No distortion of lower symmetry was looked for, except any that an order of spins or orbitals brings, so the crystal may be unstable against one.", "The values with spin–orbit coupling rest on a further run, with no atom moved. All the others leave it out.", "The hull is built from a list of measured and predicted phases of these elements, in the same method. Most of those were relaxed by a learned potential and then loosely by DFT, which in a few left the potential's cell as it was.", "In our tests the cohesive energies of 22 transition metals missed by 0.4 eV per atom on average, and a compound carries its elements' errors in proportion.", "A label such as S1 counts that element's sites, in the structure's order.", "The formation energy is relative to bcc Na, bcc Li, bcc Ta and orthorhombic S₈.", "Our list of phases has no other structure of this formula, so none was compared."], "values": {"formation_energy_eV_per_atom": -1.408, "energy_above_hull_meV_per_atom": 1, "cohesive_energy_eV_per_atom": 5.21, "band_gap_eV": 0.79, "gap_is_direct": false, "least_direct_gap_eV": 1.68, "density_g_per_cm3": 6.48, "volume_Å3_per_atom": 16.66, "magnetic_order": "none", "formation_energy_with_spin_orbit_eV_per_atom": -1.402, "band_gap_with_spin_orbit_eV": 0.78, "least_direct_gap_with_spin_orbit_eV": 1.57, "dimensions_of_bonding": 3, "is_polar": false, "nearest_neighbours_Å": {"Ta–S": 2.49, "Li–S": 2.55, "Na–S": 2.79}, "neighbours": {"Na": "6 S at 2.79 Å", "Li": "6 S at 2.55 Å [LiS₆ octahedron, angles 83 to 97°]", "Ta": "6 S (3 at 2.49 and 3 at 2.50 Å), 1 Li at 3.22 Å and 6 Ta at 3.37 Å [TaS₆ trigonal prism]", "S1": "3 Ta at 2.49 Å and 3 Na at 2.79 Å", "S2": "3 Ta at 2.50 Å and 3 Li at 2.55 Å"}, "shortest_distances_of_other_pairs_Å": {"Na–Na": 3.37, "Li–Li": 3.37, "Na–Ta": 3.56}, "lowest_mixture_of_other_formulas": [{"formula": "LiTaS2", "space_group": "P6_3/mmc", "share_of_atoms": 0.5, "formation_energy_eV_per_atom": -1.447, "structure_is_from": "the Materials Project"}, {"formula": "NaTaS2", "space_group": "P6_3/mmc", "share_of_atoms": 0.5, "formation_energy_eV_per_atom": -1.371, "structure_is_by_analogy": true}], "energy_above_that_mixture_meV_per_atom": 1}, "structure": {"cell": {"a": 3.37, "c": 13.55}, "sites": [["Na", "1a", 0, 0, 0], ["Li", "1b", 0, 0, 0.5], ["Ta", "2c", 0, 0, 0.2626], ["S", "2d", "1/3", "2/3", 0.1474], ["S", "2d", "1/3", "2/3", 0.378]], "relaxed_in": "r²SCAN", "before_relaxation": {"source": "a calculated one from the Open Quantum Materials Database", "space_group": "P-3m1", "cell": {"a": 3.371, "c": 13.586}, "sites": [["Na", "1a", 0, 0, 0], ["Li", "1b", 0, 0, 0.5], ["Ta", "2c", 0, 0, 0.2631], ["S", "2d", "1/3", "2/3", 0.1477], ["S", "2d", "1/3", "2/3", 0.3788]]}}, "notes_on_the_results": {"notes": ["Through its 6 S, Na shares faces with 2 Ta, edges with 6 Na, and corners with 12 Ta. Through its 6 S, Li shares faces with 2 Ta, edges with 6 Li, and corners with 12 Ta. Through its 6 S, Ta shares faces with 1 Na and 1 Li, edges with 6 Ta, and corners with 6 Na and 6 Li.", "No moments survive from a start with parallel spins.", "The band gap is indirect, from Γ to a point near k = (0.16, 0.16, 0). The least direct gap lies at a point near k = (0, 0.13, 0.03). Here k is in the reciprocal axes of the conventional cell.", "At its size, the gap in r²SCAN is typically 20 to 40% too narrow, by our tests, and can be under half the real one."]}, "run_times": {"relaxation_and_ground_state": ["The learned potential PET-MAD, first guess at the structure, which DFT may not use (8 atoms): 12 s on 4 vCPUs (AMD EPYC).", "r²SCAN single point, 4 runs (8 atoms): from 5 s (144 k-points) to 14 s (576 k-points) on 4 vCPUs, summing to 33 s.", "r²SCAN relaxation (8 atoms, 225 k-points, 6 steps): 8 s on 4 vCPUs (AMD EPYC).", "r²SCAN single point with band energies, 3 runs (8 atoms, 225 k-points): from 5 s (bands at 11 k-points) to 10 s (bands at 116 k-points) on 4 vCPUs (AMD EPYC), summing to 21 s.", "r²SCAN+SOC single point with band energies (8 atoms, 144 k-points, bands at 11 k-points): 7 s on 16 vCPUs (Intel Xeon).", "Together these used 6.8 vCPU-minutes."]}}